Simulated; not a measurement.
{"formula": "Cu2InS3", "space_group": "Cc", "property": "orbital make-up of the electronic states", "method": {"name": "r²SCAN, with Löwdin's projections of the states", "program": "our DFT code", "known_error": "In our tests on 61 crystals, our DFT code and VASP agreed within 0.05 eV on a centre and 1 point on a share nine times in ten, but another choice of orbitals often changes a share by 10 to 60% of itself, and typically moves a centre by 0.1 eV, or by 0.3 for an early metal's d and 0.7 for a metal's p."}, "notes": ["Our DFT code projects the states on free atoms' orbitals, made orthogonal by Löwdin's method, and our own script averages over energy, so counts and shares are approximate.", "A shell's centre is the mean energy of the middle 80% of its filled states, over all its element's atoms, and its marks are the means around their 10% and 90% points. Its count includes its share of the bonds, so a formally empty shell has one too.", "Energies are from the Fermi level, and states are counted down to −12 eV, or −17 for In 5s, In 5p and S 3p. A shell may have gaps between its marks, so its centre is a mean and needn't be a level. Weight in a distant band can pull a mark far out, and the centre too.", "Densities of states are of both spins, and are converged to about 5%, except beside narrow peaks and in dips. Those at the Fermi level are averaged over about 0.1 eV, so beside a steep edge they take in its tail.", "The rest of the states lies in shells that aren't named, such as most elements' outer s, or in no orbital, as between the atoms. Most metals' empty p shells aren't projected on, so their neighbours' counts and shares take in part of that weight.", "These states are calculated without spin–orbit coupling, which would split In 5p."], "structure": {"cell": {"a": 6.645, "b": 11.49, "c": 6.598, "beta": 109.32}, "sites": [["Cu", "4a", 0, 0.0809, 0], ["Cu", "4a", 0.0132, 0.2457, 0.5015], ["In", "4a", 0.0154, 0.4081, 0.0115], ["S", "4a", 0.3698, 0.0927, 0.1112], ["S", "4a", 0.374, 0.2655, 0.6374], ["S", "4a", 0.4085, 0.4164, 0.1377]], "relaxed_in": "r²SCAN", "starting_structure": "a calculated one from the Alexandria database"}, "values": {"filled_shells": {"Cu 3d": {"electrons_per_atom": 9.6, "centre_eV": -2.2, "lower_mark_eV": -4.0, "upper_mark_eV": -0.8}, "In 5s": {"electrons_per_atom": 1.0, "centre_eV": -6.86, "lower_mark_eV": -13.7, "upper_mark_eV": -2.7}, "In 5p": {"electrons_per_atom": 1.5, "centre_eV": null, "lower_mark_eV": null, "upper_mark_eV": -1.5}, "S 3p": {"electrons_per_atom": 4.8, "centre_eV": -3.66, "lower_mark_eV": -5.7, "upper_mark_eV": -0.8}}, "states_at_the_fermi_level_per_eV_per_atom": 0.49, "mean_states_per_eV_per_atom_in_ranges_from_the_fermi_level": {"−1.5 to 0 eV": 0.92, "−0.3 to 0 eV": 0.56, "0 to 0.3 eV": 0.43, "0 to 1.5 eV": 0.11}, "shares_at_the_fermi_level_percent": {"S 3p": 50, "Cu 3d": 44, "In 5p": 1, "the rest": 4}, "states_at_the_fermi_level_per_eV_per_atom_of_its_element": {"Cu 3d": 0.65, "In 5s": 0.012, "In 5p": 0.042, "S 3p": 0.49}}, "ground_state": {"method": "r²SCAN", "program": "our DFT code", "energy_above_hull_meV_per_atom": 0, "magnetic_order": "none"}, "notes_on_the_results": {"notes": ["Part of In 5p lies far down, among the s bands, which pull its lower mark down to −13.6 eV, and can pull its centre too, which comes out at −6.42 eV, so neither is given as a value.", "Within 1.5 eV of the Fermi level the density of states, per eV and atom and averaged over about 0.1 eV, is highest (1.21) at −1.40 eV. It stays above half of that from −2.38 to −0.23 eV, which reaches beyond those 1.5 eV. Unaveraged, it is under 0.002, as in a gap or a very light band, from about +0.63 to +1.53 eV."]}, "run_times": {"this_property": ["Our DFT code, r²SCAN single point with density of states (12 atoms, 294 k-points, 1,584-point k-mesh for the density of states): 80 s on 16 vCPUs (AMD EPYC)."]}}